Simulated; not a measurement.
{"formula": "CoCl2", "space_group": "R-3m", "property": "relaxed structure and ground state", "method": {"name": "AM05", "program": "VASP 6.6.1", "in_general": "The crystal is relaxed with density functional theory in VASP, a plane-wave PAW code, using AM05, a GGA functional, with spin. DFT starts from a learned potential's guess (PET-MAD or PET-OMat) where that lies near the starting structure, and from the starting structure too where the guess goes far. A few collinear magnetic orders are tried wherever a moment survives, and the relaxation keeps the starting symmetry unless such an order lowers it. All this is at 0 K, for perfectly ordered crystals, without zero-point energy, spin–orbit coupling, a Hubbard U or long-range dispersion forces. VASP gives the energies, forces and stresses, and our own optimiser moves the atoms and the cell, with the stress corrected for the finite cutoff.", "caveats": ["The ground state's runs didn't search the filling of the open d or f shell, so a state of lower energy, perhaps with a gap, may have been missed."]}, "caution": "Some of these results are doubtful; see the notes after them.", "structure": {"cell": {"a": 3.427, "c": 28.43}, "sites": [["Co", "3a", 0, 0, 0], ["Cl", "6c", 0, 0, 0.2863]], "relaxed_in": "AM05", "starting_structure": "a measured one from the Crystallography Open Database", "before_relaxation": {"space_group": "R-3m", "cell": {"a": 3.543, "c": 17.431}, "sites": [["Co", "3a", 0, 0, 0], ["Cl", "6c", 0, 0, 0.25]]}}, "values": {"volume_Å3_per_atom": 32.13, "density_g_per_cm3": 2.24, "band_gap_eV": 0.0, "magnetic_order": "ferromagnetic", "net_spin_moment_μB_per_formula_unit": 3.0, "largest_atomic_spin_moment_μB": 2.45}, "measured": ["The calculation began from the structure of COD 1011293 (Zeitschrift für Kristallographie 88, 136, 1934)."], "notes_on_the_results": {"notes": ["Relaxed CoCl₂: space group R-3m, 3 atoms in the primitive cell, 32.13 Å³ per atom, 2.24 g/cm³", "Neighbours: Co has 6 Cl at 2.39 Å [CoCl₆ octahedron]. Cl has 3 Co at 2.39 Å. The shortest Co–Co distance is 3.43 Å.", "The strongest bonds, judged by their lengths, form layers, and the shortest contact between those is Cl–Cl at 7.08 Å.", "DFT ends in this structure from the starting structure.", "Elemental Cl couldn't be calculated in AM05, so there is no formation energy.", "Magnetism: undecided, since the lowest states are too close to rank with confidence. One has opposed spins and no net moment, and the results here are for another, which is ferromagnetic, with a net moment of 3.00 μB per formula unit (μ₀M = 0.363 T). The moments within atomic spheres, whose radii are about 0.4 of each atom's shortest bond and so grow with it, are Co 2.45, Cl 0.20 μB.", "This is the lowest state found from nine collinear starts (three more did not converge). On the structure relaxed from parallel spins, rougher runs with fewer k-points give the states these energies in meV per Co, by the share of Co–Co pairs that are opposed: parallel, 0; none at 3.43 Å and all at 9.57 Å, +0.6; 2/3 at 3.43 Å and 1/3 at 9.57 Å, +67; no moments, +539. With each relaxed and with the full k-points, the best other state lies within 0.1 meV per Co of it.", "The Co ions lie on a symmetry axis with their d level partly filled. Uniform strains that split it led to no clearly lower state, but no run started from a Jahn–Teller distortion that alternates from ion to ion. So AM05 could have missed a gap that needs such a distortion, or an order of the orbitals or charges.", "Band gap (AM05): none, so it is a metal. The density of states at the Fermi level, averaged over about 0.1 eV, is 2.19 per eV per atom. Its spin polarisation is 100%, in favour of the minority spin. It is a half-metal: the majority spin has a gap of 4.59 eV, with the Fermi level 0.36 eV above the gap's lower edge."], "on_the_method": {"caveats": ["Its layers, chains or molecules are all but unbound in this functional, so its volume probably depends on where the relaxation stopped."]}}, "run_times": {"this_calculation": ["VASP, AM05 single point, 31 runs: from 15 s (3 atoms, 256 k-points, spin-polarised, light settings) to 2.9 h (12 atoms, 400 k-points, spin-polarised) on 16 vCPUs, summing to 6.7 h.", "The learned potential PET-OMat, finite-difference Hessian to precondition DFT's relaxation, 20 runs: from 6 s (3 atoms) to 11 s (6 atoms) on 4 vCPUs, summing to 2.9 min.", "VASP, AM05 relaxation, 19 runs: from 3.3 min (3 atoms, 108 k-points, spin-polarised, 10 steps) to 3.2 h (6 atoms, 625 k-points, spin-polarised, 7 steps) on 16 vCPUs, summing to 17 h.", "VASP, AM05 relaxation, unfinished (12 atoms, 81 k-points, spin-polarised): 6.0 h on 16 vCPUs (AMD EPYC).", "VASP, AM05 single point, with its SCF unconverged, 12 runs (spin-polarised, light settings): from 5.7 min (3 atoms, 100 k-points) to 48 min (12 atoms, 64 k-points) on 16 vCPUs, summing to 5.2 h.", "VASP, check of an input that wasn't run, unfinished, 6 runs: 2 s each on 16 vCPUs, summing to 12 s.", "VASP, AM05 single point with band energies (3 atoms, 1,250 k-points, bands at 152 k-points, spin-polarised): 10 min on 16 vCPUs (AMD EPYC).", "Together these used 567 vCPU-hours."]}}